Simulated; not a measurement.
{"formula": "Ca2YGaTe5", "space_group": "Cmc2_1", "property": "surface energy and band edges", "of": {"face": "(0 2 1)", "terminations": ["Te, with Te at 0.96 Å and 2 Ca at 1.13 Å beneath it as cut", "Te, with Te at 0.26 Å and Ca at 1.25 Å beneath it as cut"]}, "method": {"name": "r²SCAN+rVV10 on a slab", "program": "dft"}, "notes": ["The slab's two sides differ, so its energy and stress are their means, and any pair of numbers is in the order of the terminations.", "The slab is bare and stoichiometric. A learned potential (PET-OMat) chose its cut.", "The values leave out spin–orbit coupling.", "The remaining notes are on the crystal's structure and ground state.", "Without spin–orbit coupling, a narrow gap in r²SCAN+rVV10 of a compound of Sb, Te, Hg or Tl can be too wide as well as too narrow.", "With spin–orbit coupling a gap in r²SCAN+rVV10 is usually too narrow, so it needn't be nearer the real one than the gap without."], "caution": "Some of these results are doubtful; see the notes after them.", "structure": {"cell": {"a": 4.25, "b": 19.561, "c": 13.412}, "sites": [["Ca", "4a", 0, 0.1188, 0], ["Ca", "4a", 0, 0.1238, 0.3533], ["Y", "4a", 0, 0.2031, 0.6539], ["Ga", "4a", 0, 0.4416, 0.2454], ["Te", "4a", 0, 0.0417, 0.6297], ["Te", "4a", 0, 0.2933, 0.9949], ["Te", "4a", 0, 0.3151, 0.32], ["Te", "4a", 0, 0.3569, 0.6736], ["Te", "4a", 0, 0.4964, 0.9129]], "relaxed_in": "r²SCAN+rVV10", "starting_structure": "a calculated one from the Alexandria database", "slab": {"atoms": 54, "thickness_A": 23.7, "surface_cell": {"a": 4.25, "b": 16.73, "gamma": 82.7}}}, "values": {"mean_surface_energy_J_per_m2": null, "ionisation_energy_eV": null, "electron_affinity_eV": null}, "ground_state": {"method": "r²SCAN+rVV10", "program": "dft", "energy_above_hull_meV_per_atom": 52, "magnetic_order": "none"}, "notes_on_the_results": {"notes": ["As cut, the slab has an electric field inside, from a polar cut or from charge that passes between its sides, and it wasn't relaxed. Another termination of this face needn't have one. Such a field tilts a slab's levels, and makes its energy depend on its thickness. So its figures are unreliable, and none is given as a value.", "The cut breaks 11.3 Ca–Te (3.19 to 3.59 Å) bonds per nm², besides 1.4 Ca–Te (3.77 Å) contacts, for the two new faces together."], "on_the_method": {"known_error": "None applies, since it gives no value."}}, "run_times": {"this_property": ["The learned potential PET-OMat, first guess at the structure, which DFT may not use (18 atoms): 9 s on 4 vCPUs (AMD EPYC).", "The learned potential PET-OMat, screening and relaxations of candidate slabs, 5 runs (at most 128 atoms): from 45 s (1 face) to 6.9 min (15 faces) on 16 vCPUs, summing to 12 min.", "r²SCAN+rVV10 relaxation in a fixed cell, 6 runs (cell with vacuum): from 74 s (90 atoms, 2 k-points, 6 steps) to 17 min (144 atoms, 4 k-points, 9 steps) on 16 vCPUs, summing to 34 min.", "r²SCAN+rVV10 single point, 25 runs: from 19 s (18 atoms, 96 k-points) to 19 min (108 atoms, 18 k-points, cell with vacuum) on 16 vCPUs, summing to 1.7 h.", "r²SCAN+rVV10 single point, 3 runs (18 atoms): from 56 s (20 k-points) to 76 s (40 k-points) on 4 vCPUs (Intel Xeon), summing to 3.4 min.", "r²SCAN+rVV10 single point with band energies, 3 runs (cell with vacuum): from 7.7 min (54 atoms, 21 k-points, bands at 21 k-points) to 21 min (144 atoms, 6 k-points, bands at 9 k-points) on 16 vCPUs, summing to 40 min.", "r²SCAN+rVV10 single point with band energies, 2 runs (18 atoms, bands at 1 k-point): 49 s (20 k-points) and 72 s (40 k-points) on 4 vCPUs (Intel Xeon).", "HSE06 single point with band energies (18 atoms, 24 k-points, bands at 1 k-point): 35 s on 32 vCPUs (Intel Xeon).", "HSE06 single point, 2 runs (cell with vacuum): 5.0 min (36 atoms, 8 k-points) and 7.8 min (90 atoms, 2 k-points) on 16 vCPUs (Intel Xeon).", "Together these used 55 vCPU-hours.", "These runs were for 9 cuts of its faces together."]}}